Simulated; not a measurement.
{"formula": "Ag2SiS3", "space_group": "P2_1/c", "property": "surface energy and band edges", "of": {"face": "(1 0 0)", "termination": "Ag, with S at 0.40 Å beneath it as cut"}, "method": {"name": "r²SCAN on a slab, with HSE06 for the band edges that are marked so", "program": "dft", "known_error": "In our tests on ten faces, ionisation energies were on average 0.4 eV off in HSE06 and 0.8 in r²SCAN, and up to 1.1 and 1.7 too low (MgO), and seven faces' affinities 0.3 and 0.4 eV off on average, and up to 0.9 and 1.2; the surface energy is untested."}, "notes": ["The cut isn't flat, but goes round some atoms.", "The cut breaks 13.6 Ag–S (2.52 to 2.64 Å) and 6.8 Ag–Ag (3.15 to 3.23 Å) bonds per nm², for the two new faces together.", "The Ag–Ag pairs were taken for bonds by their distances alone. Here those atoms are at most weakly bonded to each other, so those pairs are better read as contacts.", "The slab is bare and stoichiometric. A learned potential (PET-OMat) chose its cut and starting positions, from which r²SCAN relaxed it, with its middle held. A reconstruction may have been missed.", "The remaining notes are on the crystal's structure and ground state.", "r²SCAN puts Cu's and Ag's filled d levels too high, so such a compound's gap is typically 0.6 to 1.1 eV too narrow, and can close."], "caution": "Some of these results are doubtful; see the notes after them.", "values": {"surface_energy_J_per_m2": 0.34, "ionisation_energy_eV": 5.73, "electron_affinity_eV": 3.88, "ionisation_energy_hse06_eV": 6.16, "electron_affinity_hse06_eV": 3.63, "gap_at_face_eV": 1.85, "tensile_surface_stress_averaged_over_directions_N_per_m": -0.8, "outer_atoms_move_out_from_slab_middle_A": {"Ag": -1.12}}, "structure": {"cell": {"a": 6.642, "b": 6.657, "c": 13.241, "beta": 118.19}, "sites": [["Ag", "4e", 0.0089, 0.1092, 0.3931], ["Ag", "4e", 0.2559, 0.5299, 0.7522], ["Si", "4e", 0.3447, 0.6547, 0.4995], ["S", "4e", 0.0589, 0.7499, 0.3485], ["S", "4e", 0.3478, 0.1705, 0.0199], ["S", "4e", 0.391, 0.7035, 0.1501]], "relaxed_in": "r²SCAN", "starting_structure": "a calculated one from the Materials Project", "slab": {"atoms": 72, "thickness_A": 17.6, "surface_cell": {"a": 6.66, "b": 13.24, "gamma": 90.0}}}, "ground_state": {"method": "r²SCAN", "program": "dft", "energy_above_hull_meV_per_atom": 3, "magnetic_order": "none"}, "notes_on_the_results": {"notes": ["Relaxing moves Ag atoms by up to 1.3 Å, so the values are of a face that has rearranged, and may no longer end as it was cut.", "The surface stress isn't converged with thickness: a thinner slab gives -0.6 N/m.", "Another cut of this face gives 0.31 J/m².", "The remaining notes are on the crystal's structure and ground state.", "Learned potentials relaxed some other structures of this formula and put them higher, and DFT didn't calculate them, so one may still be lower."]}, "run_times": {"this_property": ["The learned potential PET-OMat, first guess at the structure, which DFT may not use (24 atoms): 9 s on 4 vCPUs (Intel Xeon).", "The learned potential PET-OMat, screening and relaxations of candidate slabs, 3 runs (at most 128 atoms): from 2.5 min (1 face) to 10 min (16 faces) on 16 vCPUs, summing to 16 min.", "r²SCAN relaxation in a fixed cell, 10 runs (cell with vacuum): from 42 s (24 atoms, 9 k-points, 6 steps) to 9.2 min (72 atoms, 6 k-points, 8 steps) on 16 vCPUs, summing to 37 min.", "r²SCAN single point, 8 runs: from 14 s (24 atoms, 4 k-points, cell with vacuum) to 67 s (24 atoms, 16 k-points, cell with vacuum) on 4 vCPUs (AMD EPYC), summing to 4.8 min.", "r²SCAN single point, 10 runs: from 7 s (24 atoms, 48 k-points) to 2.4 min (72 atoms, 8 k-points, cell with vacuum) on 16 vCPUs, summing to 12 min.", "r²SCAN single point with band energies, 5 runs (cell with vacuum): from 1.8 min (48 atoms, 16 k-points, bands at 16 k-points) to 9.2 min (72 atoms, 8 k-points, bands at 17 k-points) on 16 vCPUs (AMD EPYC), summing to 20 min.", "r²SCAN single point with band energies (24 atoms, 18 k-points, bands at 1 k-point): 14 s on 4 vCPUs (AMD EPYC).", "HSE06 single point with band energies (24 atoms, 18 k-points, bands at 1 k-point): 2.2 min on 16 vCPUs (AMD EPYC).", "HSE06 single point, 5 runs (cell with vacuum): from 3.8 min (24 atoms, 4 k-points) to 23 min (48 atoms, 4 k-points) on 16 vCPUs, summing to 55 min.", "Together these used 38 vCPU-hours.", "These runs were for 5 cuts of its faces together."]}}